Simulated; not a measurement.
{"material": "amorphous Ge₂₉Sb₂₀Te₅₁", "family": "infrared chalcogenide glasses", "design": {"base": "Te", "second": "Ge", "second_percent": 29, "third": "Sb", "third_percent": 20, "fourth": null, "fourth_percent": 0}, "nominal_atomic_percent": {"Ge": 29.0, "Sb": 20.0, "Te": 51.0}, "method": "One cell of this glass, which learned potentials quenched from the melt and DFT then relaxed. One cell's values scatter about the glass's. The melts were cooled under a load, which was chosen to bring six trial glasses near their measured densities. So fast a quench leaves more disorder than a real glass has, and the composition may really crystallise or unmix. VASP then calculated the cells in r²SCAN+rVV10 at one k-point, without spin. A cell counts as relaxed if no force is over 0.15 eV/Å. A learned potential proposes how the ions follow a strain or a field, and directions in which it slides are pinned. That can leave one cell's modulus a fifth too high. The moduli are Voigt's averages, an upper bound. Neighbours are counted within 0.4 Å of the sum of their covalent radii but not across four-membered rings, and their means are over the atoms. The mean bond length averages each kind of bond's median. The formation energy is from the elements' crystals and molecules, whose runs had their own cutoff and k-meshes, with no correction. The electrons' responses are plain r²SCAN's. The spectrum is of independent electrons on a finer mesh, with the empty bands raised by HSE06's shift. Tauc's line is fitted where α is 100,000 to 400,000 per cm. The index is at 1550 nm, from that spectrum alone. The index leaves out the defects' absorption, below the Tauc gap or under 0.25 eV in r²SCAN. A nearly gapless cell's index can be a fifth from the others'.", "check_against_measurements": {"summary": "Against measurements on chalcogenide films and glasses, this method's mean error, and its root-mean-square error in a change, were: density 3% low and 4% (32 cases, and 1 with no value); Young's modulus 14% low and 20% (32 cases); index 7% high and 11% (18 cases); dielectric constant κ 4% high and 24% (8 cases, and 2 with no value); Tauc gap 22% low and 29% (27 cases). Over amorphous materials of all sorts, they were 1% high and 2% for 50 bond lengths, and 1% high and 13% for 53 coordination numbers. Between like materials the Tauc gap did no better than predicting no change. There were too few cases to judge dielectric constant κ. No formation energy or thermal conductivity was compared.", "properties": {"density": {"bar": "met", "least_change_taken_as_resolved": "10%"}, "Young's modulus": {"bar": "missed, with an error in a change of 20%, against a bar of 13% and 44% for predicting no change", "least_change_taken_as_resolved": "22%"}, "refractive index": {"bar": "missed, with an error in a change of 11%, against a bar of 3.5% and 22% for predicting no change", "least_change_taken_as_resolved": "13%"}, "mean bond length": {"bar": "missed, with an error in a change of 2.7% among films, against a bar of 2% and 22% for predicting no change", "least_change_taken_as_resolved": "4%"}, "mean coordination number": {"bar": "missed, with an error in a change of 13% (15% among films), against a bar of 10% and 69% for predicting no change", "least_change_taken_as_resolved": "17%"}}, "failed": {"Tauc gap, between like materials": "an error in a change of 29%, against a bar of 9% and 24% for predicting no change"}}, "doubts": ["Its gap in r²SCAN is under 0.25 eV on the spectrum's finer mesh, and defect levels often inflate such a cell's ε∞, which here is 20.0."], "atoms_in_the_cell": {"Ge": 29, "Sb": 20, "Te": 51}, "density_g_per_cm3": 5.65, "youngs_modulus_gpa": 25.408, "mean_coordination": 2.84, "mean_bond_length_angstrom": 2.742, "formation_energy_ev_per_atom": 0.038, "refractive_index": 4.763, "tauc_gap_ev": 0.605, "bulk_modulus_gpa": 20.128, "shear_modulus_gpa": 9.851, "electronic_dielectric_constant": 19.973, "hse06_gap_between_levels_at_gamma_ev": 0.563, "failures": [], "structure_from_the_learned_potential": {"cubic_cell_side_angstrom": 14.744, "positions_angstrom": {"Ge": [[14.602, 13.62, 5.566], [7.312, 4.408, 12.588], [1.349, 9.601, 3.16], [9.934, 9.497, 0.153], [4.579, 11.135, 12.448], [12.064, 4.421, 5.194], [5.333, 8.875, 9.178], [9.619, 5.284, 13.811], [6.155, 7.477, 5.612], [2.558, 4.164, 9.041], [12.973, 11.306, 12.698], [1.986, 7.583, 1.795], [13.212, 0.549, 11.039], [13.038, 7.476, 3.282], [2.402, 10.814, 11.19], [6.326, 0.078, 10.93], [5.081, 14.11, 4.923], [10.67, 4.922, 11.526], [13.021, 11.296, 2.006], [14.159, 2.887, 10.824], [0.477, 4.471, 2.953], [8.788, 3.004, 0.088], [13.666, 5.635, 8.315], [3.02, 9.804, 8.92], [6.392, 6.925, 12.271], [2.996, 8.277, 14.404], [11.128, 13.897, 5.224], [11.23, 2.522, 1.661], [0.381, 12.308, 11.207]], "Sb": [[2.408, 6.309, 10.672], [8.528, 5.688, 3.329], [3.594, 14.599, 7.122], [8.708, 0.274, 4.546], [12.027, 12.864, 8.845], [10.415, 1.416, 10.388], [9.793, 6.734, 7.917], [3.643, 10.049, 4.515], [1.781, 14.73, 2.2], [7.726, 11.937, 1.709], [8.054, 12.93, 8.043], [5.843, 1.324, 1.449], [2.974, 3.736, 3.472], [13.757, 0.514, 13.731], [3.497, 7.323, 5.503], [12.418, 8.702, 10.507], [4.12, 6.35, 2.818], [0.81, 14.514, 9.713], [2.634, 0.671, 11.761], [5.355, 2.207, 7.399]], "Te": [[12.982, 13.741, 3.32], [11.472, 5.114, 0.935], [4.223, 6.089, 13.687], [7.136, 8.294, 3.373], [0.264, 5.941, 0.799], [4.162, 13.198, 2.642], [6.802, 1.892, 13.31], [5.312, 13.007, 9.016], [13.591, 5.514, 11.117], [11.998, 13.105, 14.356], [7.174, 9.159, 7.368], [8.398, 3.788, 10.266], [1.228, 8.893, 12.538], [5.21, 6.313, 9.667], [8.283, 7.395, 14.741], [13.833, 9.822, 4.497], [10.034, 10.498, 2.598], [12.356, 8.981, 14.137], [14.208, 11.061, 8.914], [0.963, 11.402, 1.353], [12.168, 8.276, 7.741], [1.599, 0.938, 4.984], [10.849, 11.602, 6.512], [3.06, 2.344, 0.995], [4.639, 10.198, 0.124], [1.387, 3.109, 12.497], [3.543, 4.29, 6.619], [12.758, 0.5, 6.794], [9.931, 2.945, 4.055], [4.434, 2.641, 10.093], [0.351, 2.969, 8.335], [11.094, 2.302, 12.966], [8.9, 13.858, 11.054], [10.84, 6.88, 4.839], [8.627, 0.852, 7.501], [11.332, 4.228, 7.885], [1.406, 7.802, 8.479], [9.765, 7.448, 10.728], [5.505, 13.451, 13.149], [14.715, 6.1, 4.952], [7.101, 12.424, 5.192], [5.922, 1.78, 4.34], [10.863, 11.057, 10.947], [7.27, 5.114, 5.805], [8.794, 14.545, 1.561], [1.456, 13.735, 13.787], [6.582, 9.897, 11.242], [6.637, 4.121, 1.493], [13.795, 2.34, 2.752], [2.452, 11.243, 6.78], [8.498, 11.36, 13.773]]}}, "structure_relaxed_by_dft": {"cubic_cell_side_angstrom": 14.808, "positions_angstrom": {"Ge": [[14.661, 13.663, 5.588], [7.462, 4.469, 12.613], [1.465, 9.634, 3.114], [10.17, 9.514, 0.226], [4.704, 11.214, 12.485], [12.055, 4.567, 5.054], [5.404, 9.029, 9.218], [9.807, 5.19, 13.782], [6.204, 7.499, 5.6], [2.546, 4.276, 9.031], [13.109, 11.449, 12.784], [2.055, 7.567, 1.827], [13.256, 0.515, 11.065], [13.135, 7.452, 3.315], [2.5, 10.869, 11.227], [6.292, 0.112, 11.046], [4.982, 14.22, 4.98], [10.717, 4.921, 11.369], [13.166, 11.367, 1.937], [14.247, 2.87, 10.793], [0.476, 4.484, 3.089], [8.833, 2.953, 0.132], [13.769, 5.722, 8.328], [3.064, 9.906, 8.927], [6.295, 6.86, 12.516], [3.089, 8.167, 14.459], [11.103, 13.923, 5.178], [11.234, 2.394, 1.726], [0.39, 12.289, 11.181]], "Sb": [[2.183, 6.326, 10.787], [8.568, 5.82, 3.239], [3.565, 14.68, 7.244], [8.635, 0.283, 4.522], [12.01, 13.07, 8.794], [10.323, 1.463, 10.336], [9.867, 6.734, 7.731], [3.745, 10.079, 4.536], [1.652, 0.082, 2.286], [7.789, 11.985, 1.596], [7.95, 12.832, 8.043], [5.784, 1.335, 1.52], [2.979, 3.727, 3.634], [13.879, 0.648, 13.761], [3.54, 7.378, 5.52], [12.19, 8.495, 10.707], [4.17, 6.28, 2.886], [0.807, 14.586, 9.827], [2.713, 0.638, 11.874], [5.414, 2.154, 7.613]], "Te": [[13.053, 13.781, 3.347], [11.725, 4.872, 0.828], [4.182, 5.879, 13.886], [7.074, 8.324, 3.301], [0.267, 5.916, 0.905], [4.064, 13.348, 2.675], [6.745, 2.033, 13.371], [5.214, 13.078, 9.08], [13.74, 5.524, 11.162], [12.169, 13.24, 14.439], [7.254, 9.146, 7.368], [8.353, 3.703, 10.205], [1.353, 8.963, 12.622], [5.114, 6.512, 9.91], [8.583, 7.374, 0.065], [13.972, 9.817, 4.398], [10.122, 10.647, 2.637], [12.663, 9.142, 14.233], [14.23, 11.303, 8.838], [1.056, 11.439, 1.309], [12.294, 8.271, 7.868], [1.541, 1.002, 5.015], [10.825, 11.656, 6.549], [2.969, 2.381, 1.093], [4.815, 10.051, 0.013], [1.38, 3.049, 12.54], [3.799, 4.374, 6.745], [12.761, 0.432, 6.841], [9.87, 2.947, 4.062], [4.328, 2.736, 10.199], [0.4, 2.943, 8.305], [11.084, 2.285, 12.914], [8.834, 13.959, 11.078], [10.823, 7.167, 4.811], [8.627, 0.666, 7.483], [11.469, 4.289, 7.809], [1.396, 7.909, 8.585], [9.56, 7.421, 10.666], [5.575, 13.498, 13.313], [14.676, 6.052, 5.127], [6.932, 12.463, 5.236], [5.903, 1.825, 4.386], [11.062, 11.079, 11.078], [7.352, 5.143, 5.753], [8.702, 14.651, 1.469], [1.387, 13.794, 13.831], [6.747, 10.181, 11.139], [6.693, 4.133, 1.497], [13.697, 2.421, 3.014], [2.39, 11.273, 6.74], [8.804, 11.365, 13.814]]}}, "run_times": ["melt and quench on a learned NEP in LAMMPS, and an anneal on PET-MAD-S 1.6, 6 runs (100 atoms): 747 to 1,086 s each on 4 vCPUs (Intel Xeon).", "r²SCAN+rVV10 relaxation in VASP, 5 runs (100 atoms): 525 to 1,167 s each on 16 vCPUs (AMD EPYC).", "r²SCAN response to a field in VASP, 2 runs (100 atoms): 7,409 to 8,590 s each on 16 vCPUs (AMD EPYC).", "r²SCAN+rVV10 force constants in VASP (100 atoms): 563 s on 16 vCPUs (Intel Xeon).", "r²SCAN+rVV10 elastic constants in VASP, 5 runs (100 atoms): 952 to 1,470 s each on 16 vCPUs (AMD EPYC, Intel Xeon).", "HSE06 levels in VASP, 3 runs (100 atoms): 236 to 276 s each on 16 vCPUs (AMD EPYC, Intel Xeon).", "r²SCAN optical spectrum in VASP, 3 runs (100 atoms): 386 to 801 s each on 16 vCPUs (AMD EPYC, Intel Xeon).", "r²SCAN response to a field in VASP, with no result: 125 s on 16 vCPUs (AMD EPYC)."]}